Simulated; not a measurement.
{"material": "amorphous SiO₂/largely crystalline HfO₂ with an oxide layer of 50% Gd and 50% Yb", "family": "dipole layers between amorphous silica and largely crystalline hafnia", "design": {"dopant": "Gd", "codopant": "Yb", "share": 50}, "added_cations_1e14_per_cm2": {"Gd": 3.63, "Yb": 3.63}, "method": "Learned potentials made this structure. NEP89 quenched the two films, and PET-MAD relaxed them, and then, with every mass set to 25 u, melted the middle of the stack at 5000 K, held it at 3200 K for 4.5 ps, cooled it to 1400 K in 9 ps and then to 100 K, and relaxed it. r²SCAN in VASP at 420 eV (PAW, Γ point, dipole correction) then relaxed it for up to 12 steps, towards 0.12 eV/Å. Atoms tagged 0 stayed where the potentials put them, and those tagged 2 moved as one body. A threshold shift is the vacuum step of a blank, which is the same stack with a layer of HfO₂, less this stack's. The learned potential is poor for open 4f shells, so it melted Y in place of Gd, and only the DFT relaxation tells the two apart. There Gd is trivalent, with its 4f electrons held in the core, so their levels are left out of the gap. The learned potential is poor for open 4f shells, so it melted Lu in place of Yb, and only the DFT relaxation tells the two apart. There Yb is trivalent, with its 4f electrons held in the core, so their levels are left out of the gap. Our DFT code has no PAW file of Eu, Gd or Yb with 4f in the core, so VASP calculated these cells. The undoped ones are our DFT code's.", "check_against_measurements": "This method missed its check: for six elements, differences between mean shifts were 0.32 V off, where 0.25 was allowed and predicting no change gives 0.44. That supports a large change's direction, and not its size. The other quantities are unchecked. Measured with Gd alone, in other stacks: about −0.35 V from a cap of unknown dose, though +0.11 V without the gate's silicon overlayer (Caraveo-Frescas et al., Applied Physics Letters, 2012). No measured shift was compared for Yb.", "limits": "There is no silicon channel, gate metal or fixed charge, and the layer was put at the interface by hand. The potentials have no explicit long-range electrostatics. PET-MAD's energies favour large dipoles more than r²SCAN's do, so it probably exaggerates differences between layers. The slab's free faces can set its gap. The melt's height is fixed by an assumed volume for each oxide, which the added thickness mostly repeats.", "note": "This is one small glass. Its step scatters from glass to glass by 0.6 to 1.2 V, depending on the layer, so only the mean of many is a prediction. A state's shares are of its weight inside VASP's PAW spheres, and another division would give other shares.", "zero_of_the_shifts": "The blank only adds HfO₂ to HfO₂, which should shift nothing, yet its vacuum step lies 0.26 ± 0.05 V from that of the stack with no layer, for an unknown cause. So the zero of these shifts is unsure by about that much, and those from the blank were mostly more negative than the measured ones.", "threshold_shift_of_all_cells_V": {"mean": -0.424, "standard_error": 0.083, "cells": 128, "mean_from_the_stack_with_no_layer": -0.159}, "r2SCAN": {"vacuum_step_hafnia_less_silica_eV": -1.737, "slab_gap_eV": 3.895, "highest_filled_state_shares": {"O": 0.87, "Si": 0.0, "Hf": 0.02, "Yb": 0.06, "Gd": 0.05}, "lowest_empty_state_shares": {"O": 0.16, "Si": 0.0, "Hf": 0.83, "Yb": 0.0, "Gd": 0.0}, "threshold_shift_V": 0.635, "largest_force_left_eV_per_angstrom": 0.145, "dopants": {"Gd": {"effective_coordination_number": 5.06, "oxygen_bond_angstrom": 2.283, "share_of_its_oxygens_on_Si": 0.37, "share_of_its_oxygens_on_Hf": 0.58}, "Yb": {"effective_coordination_number": 5.07, "oxygen_bond_angstrom": 2.188, "share_of_its_oxygens_on_Si": 0.58, "share_of_its_oxygens_on_Hf": 0.42}}, "Si_O_Si_bridges": 41, "oxygens_on_one_Si": 14, "O_O_bonds": 0}, "structure_from_the_learned_potentials": {"cell_angstrom": [10.5, 10.5, 29.0], "elements": "O Si O Si O O Si Si O Si O Si O O O O Si O O O O Si Si O O O Si O O O O O Si O O O O Si O O O O Si O O Si Si Si O O O Si O O Si O O O O O O Si Si O O O O O Si Si Si Si O O O O O Hf O Hf O Hf O O O O Hf O O O Hf O O O Hf Hf O O O O O Hf O O O Hf O O O O O Hf Hf Hf Hf Hf Hf O O Hf O O O O Hf Hf O Hf O O Hf O Hf O O O O Hf Hf Hf O O O O Yb Gd O Gd O Gd O O O Gd Yb O Yb O O Yb O O O O", "tags": "11000111100000111010100001100110101010001001010000001100100111111111110012121112111122121221121111122122122212211212212221221212222211112212121111111111111111111111", "positions_angstrom": [[6.749, 1.341, 14.373], [10.123, 1.099, 16.846], [5.775, 4.204, 5.448], [0.482, 7.724, 6.091], [7.397, 4.171, 7.458], [2.914, 3.729, 9.89], [7.815, 1.202, 10.249], [8.037, 1.367, 13.378], [5.569, 5.804, 13.755], [7.151, 4.893, 6.011], [1.87, 5.605, 8.326], [2.647, 4.184, 8.337], [4.549, 8.046, 6.349], [10.038, 4.964, 7.322], [7.074, 2.479, 9.548], [5.681, 6.355, 11.088], [5.834, 7.207, 9.761], [0.224, 9.252, 5.547], [7.383, 7.762, 9.733], [6.677, 8.81, 7.462], [8.712, 10.411, 13.715], [1.114, 0.074, 5.999], [10.056, 5.0, 5.691], [2.691, 8.866, 8.252], [0.391, 0.531, 7.367], [0.706, 6.735, 12.219], [3.522, 3.905, 11.387], [0.072, 7.45, 7.666], [1.223, 1.496, 5.218], [10.235, 5.9, 9.844], [0.115, 1.803, 12.002], [8.544, 4.627, 5.187], [3.306, 9.014, 9.764], [0.797, 4.043, 5.211], [3.313, 2.909, 15.107], [3.434, 2.932, 5.502], [7.068, 10.34, 9.75], [5.918, 7.465, 6.98], [4.088, 4.281, 7.601], [10.306, 6.548, 5.209], [2.653, 8.042, 13.647], [8.363, 1.619, 7.552], [0.286, 5.98, 8.347], [10.165, 4.35, 11.98], [2.669, 10.062, 6.052], [1.801, 7.931, 12.266], [9.507, 0.617, 8.175], [7.537, 9.067, 8.807], [5.611, 6.534, 8.272], [2.092, 7.518, 6.039], [8.942, 9.605, 8.28], [4.738, 3.371, 6.405], [8.896, 2.71, 13.726], [9.412, 1.108, 9.745], [7.131, 2.637, 7.942], [1.788, 3.089, 7.464], [8.68, 6.54, 11.942], [5.706, 2.26, 7.175], [6.842, 6.506, 6.043], [2.833, 2.73, 12.276], [7.64, 1.372, 11.818], [10.278, 3.05, 12.917], [5.077, 5.453, 12.291], [4.844, 8.492, 9.786], [5.145, 3.883, 11.683], [3.09, 0.018, 10.215], [10.134, 2.592, 17.518], [2.542, 8.017, 10.834], [2.386, 2.456, 13.888], [10.023, 5.858, 11.457], [1.808, 2.898, 5.827], [3.081, 8.616, 6.687], [7.417, 8.23, 17.892], [1.981, 9.049, 23.809], [5.461, 2.517, 19.92], [5.481, 9.047, 23.805], [5.47, 7.98, 19.731], [0.253, 6.708, 19.702], [8.946, 8.021, 20.038], [3.732, 2.65, 23.371], [9.096, 2.891, 19.84], [3.594, 1.708, 19.563], [7.251, 2.92, 18.034], [5.456, 5.438, 20.141], [3.734, 4.119, 21.98], [7.233, 4.118, 21.989], [5.509, 4.183, 18.36], [1.99, 6.606, 23.754], [10.443, 8.004, 17.938], [0.231, 4.122, 21.993], [7.23, 2.645, 23.376], [10.425, 8.006, 14.9], [3.89, 10.46, 18.636], [8.98, 6.605, 23.761], [3.667, 6.701, 19.651], [0.254, 1.705, 19.707], [1.909, 0.348, 20.146], [8.732, 0.221, 16.833], [1.963, 5.568, 20.212], [1.985, 3.798, 23.801], [7.235, 1.393, 21.79], [5.437, 9.085, 17.893], [3.739, 6.648, 21.795], [0.224, 1.396, 21.795], [9.094, 0.332, 20.12], [5.484, 5.237, 22.277], [0.229, 9.368, 21.996], [7.234, 6.646, 21.799], [7.15, 5.519, 18.222], [3.73, 9.367, 21.989], [8.979, 3.797, 23.809], [8.874, 4.322, 18.231], [10.468, 6.666, 16.361], [3.732, 7.899, 23.382], [2.125, 9.412, 18.396], [0.231, 7.901, 23.389], [8.981, 5.238, 22.285], [1.894, 2.797, 19.247], [5.482, 1.354, 23.741], [7.231, 7.898, 23.385], [3.73, 1.393, 21.79], [6.856, 10.444, 18.994], [7.233, 9.365, 21.991], [5.483, 6.603, 23.755], [8.849, 9.433, 18.62], [0.23, 2.65, 23.379], [5.6, 0.029, 16.459], [5.482, 10.481, 22.272], [0.233, 6.648, 21.804], [8.979, 9.049, 23.813], [1.98, 10.485, 22.278], [5.479, 3.796, 23.802], [7.196, 6.907, 19.687], [3.763, 5.31, 18.154], [5.722, 4.31, 16.33], [8.969, 5.488, 20.046], [1.979, 1.358, 23.746], [8.98, 10.485, 22.279], [7.344, 1.729, 19.678], [1.984, 5.238, 22.279], [0.482, 0.984, 15.558], [8.977, 1.355, 23.752], [0.335, 0.24, 18.144], [4.066, 2.679, 17.779], [1.732, 0.655, 11.627], [9.138, 8.234, 13.131], [3.391, 5.404, 12.075], [5.281, 2.212, 15.827], [1.783, 5.881, 16.057], [3.378, 7.367, 15.672], [0.252, 5.298, 18.149], [5.435, 7.712, 16.271], [0.832, 9.302, 12.39], [2.198, 4.039, 17.299], [6.773, 6.165, 15.549], [3.599, 7.979, 18.016], [1.224, 9.764, 14.628], [2.2, 9.142, 16.36], [0.983, 3.277, 14.019], [7.314, 9.87, 15.384], [7.647, 7.938, 14.62], [1.873, 8.033, 19.81], [8.886, 5.458, 16.292], [2.387, 0.833, 13.676]]}, "structure_after_r2SCAN": {"cell_angstrom": [10.5, 10.5, 29.0], "elements": "O Si O Si O O Si Si O Si O Si O O O O Si O O O O Si Si O O O Si O O O O O Si O O O O Si O O O O Si O O Si Si Si O O O Si O O Si O O O O O O Si Si O O O O O Si Si Si Si O O O O O Hf O Hf O Hf O O O O Hf O O O Hf O O O Hf Hf O O O O O Hf O O O Hf O O O O O Hf Hf Hf Hf Hf Hf O O Hf O O O O Hf Hf O Hf O O Hf O Hf O O O O Hf Hf Hf O O O O Yb Gd O Gd O Gd O O O Gd Yb O Yb O O Yb O O O O", "tags": "11000111100000111010100001100110101010001001010000001100100111111111110012121112111122121221121111122122122212211212212221221212222211112212121111111111111111111111", "positions_angstrom": [[6.468, 1.164, 14.243], [9.867, 0.958, 16.688], [5.775, 4.204, 5.448], [0.482, 7.724, 6.091], [7.397, 4.171, 7.458], [2.868, 3.703, 9.879], [7.795, 1.207, 10.234], [7.82, 1.269, 13.355], [5.201, 5.954, 13.793], [7.151, 4.893, 6.011], [1.87, 5.605, 8.326], [2.647, 4.184, 8.337], [4.549, 8.046, 6.349], [10.038, 4.964, 7.322], [7.084, 2.504, 9.545], [5.593, 6.302, 11.082], [5.794, 7.194, 9.778], [0.224, 9.252, 5.547], [7.338, 7.784, 9.763], [6.677, 8.81, 7.462], [8.484, 10.309, 13.679], [1.114, 0.074, 5.999], [10.056, 5.0, 5.691], [2.691, 8.866, 8.252], [0.391, 0.531, 7.367], [0.506, 6.713, 12.148], [3.329, 3.942, 11.413], [0.072, 7.45, 7.666], [1.223, 1.496, 5.218], [10.179, 5.81, 9.815], [-0.161, 1.714, 12.136], [8.544, 4.627, 5.187], [3.244, 8.977, 9.779], [0.797, 4.043, 5.211], [3.024, 2.897, 15.057], [3.434, 2.932, 5.502], [7.054, 10.356, 9.706], [5.918, 7.465, 6.98], [4.088, 4.281, 7.601], [10.306, 6.548, 5.209], [2.494, 8.015, 13.506], [8.363, 1.619, 7.552], [0.286, 5.98, 8.347], [9.981, 4.271, 11.994], [2.669, 10.062, 6.052], [1.634, 7.89, 12.136], [9.507, 0.617, 8.175], [7.537, 9.067, 8.807], [5.611, 6.534, 8.272], [2.092, 7.518, 6.039], [8.942, 9.605, 8.28], [4.738, 3.371, 6.405], [8.6, 2.654, 13.775], [9.417, 1.098, 9.755], [7.131, 2.637, 7.942], [1.788, 3.089, 7.464], [8.489, 6.407, 11.848], [5.706, 2.26, 7.175], [6.842, 6.506, 6.043], [2.497, 2.834, 12.254], [7.523, 1.347, 11.78], [9.992, 3.001, 12.985], [4.857, 5.519, 12.302], [4.786, 8.463, 9.841], [4.922, 3.895, 11.846], [3.015, -0.039, 10.296], [9.876, 2.452, 17.361], [2.393, 7.929, 10.716], [2.087, 2.445, 13.844], [9.861, 5.762, 11.409], [1.808, 2.898, 5.827], [3.081, 8.616, 6.687], [7.214, 8.12, 17.766], [1.766, 8.92, 23.607], [5.256, 2.39, 19.762], [5.266, 8.917, 23.603], [5.26, 7.834, 19.582], [0.054, 6.578, 19.514], [8.75, 7.891, 19.88], [3.517, 2.52, 23.169], [8.88, 2.768, 19.67], [3.374, 1.606, 19.407], [7.029, 2.833, 17.882], [5.255, 5.304, 19.96], [3.519, 3.99, 21.778], [7.018, 3.988, 21.787], [5.296, 4.074, 18.205], [1.775, 6.476, 23.551], [10.243, 7.887, 17.776], [0.016, 3.992, 21.79], [7.016, 2.515, 23.174], [10.283, 7.927, 14.766], [3.682, 10.347, 18.542], [8.766, 6.476, 23.558], [3.46, 6.589, 19.462], [0.03, 1.582, 19.52], [1.676, 0.22, 19.964], [8.474, 0.08, 16.705], [1.755, 5.442, 20.022], [1.77, 3.668, 23.599], [7.02, 1.263, 21.587], [5.226, 9.033, 17.805], [3.524, 6.518, 21.593], [0.009, 1.266, 21.592], [8.888, 0.211, 19.939], [5.269, 5.107, 22.075], [0.014, 9.238, 21.793], [7.019, 6.516, 21.596], [6.932, 5.432, 18.013], [3.515, 9.238, 21.786], [8.764, 3.667, 23.607], [8.66, 4.205, 18.05], [10.28, 6.567, 16.191], [3.518, 7.769, 23.18], [1.926, 9.298, 18.234], [0.016, 7.771, 23.186], [8.766, 5.108, 22.083], [1.665, 2.661, 19.08], [5.268, 1.224, 23.539], [7.016, 7.768, 23.183], [3.515, 1.263, 21.587], [6.634, 10.301, 18.916], [7.018, 9.235, 21.789], [5.268, 6.474, 23.552], [8.663, 9.294, 18.476], [0.015, 2.52, 23.177], [5.412, -0.002, 16.432], [5.267, 10.352, 22.07], [0.018, 6.518, 21.601], [8.764, 8.919, 23.611], [1.765, 10.355, 22.076], [5.264, 3.666, 23.6], [6.998, 6.792, 19.504], [3.572, 5.224, 17.972], [5.49, 4.238, 16.186], [8.742, 5.363, 19.851], [1.764, 1.228, 23.544], [8.765, 10.355, 22.077], [7.13, 1.614, 19.503], [1.769, 5.108, 22.077], [0.208, 0.858, 15.383], [8.762, 1.225, 23.55], [0.12, 0.109, 17.962], [3.866, 2.579, 17.659], [1.485, 0.687, 11.504], [8.962, 8.17, 12.988], [3.192, 5.489, 11.973], [5.046, 2.12, 15.682], [1.584, 5.82, 15.9], [3.258, 7.249, 15.48], [0.03, 5.184, 17.972], [5.317, 7.791, 16.115], [0.689, 9.281, 12.24], [1.99, 3.922, 17.094], [6.608, 6.115, 15.548], [3.415, 7.888, 17.864], [1.074, 9.692, 14.493], [2.059, 9.09, 16.213], [0.687, 3.248, 14.09], [7.009, 9.689, 15.273], [7.531, 7.772, 14.53], [1.662, 7.896, 19.618], [8.703, 5.353, 16.133], [2.176, 0.838, 13.561]]}, "run_times": ["melt and quench of 2 cells with the learned potential PET-MAD, 64 runs (164 atoms): 2,868 to 4,470 s each on 4 vCPUs (AMD EPYC, Intel Xeon).", "r²SCAN relaxation in VASP, 128 runs (164 atoms): 917 to 5,126 s each on 16 vCPUs (AMD EPYC, Intel Xeon).", "HSE06 single point in VASP, 4 runs (164 atoms): 1,371 to 2,022 s each on 16 vCPUs (AMD EPYC, Intel Xeon)."]}